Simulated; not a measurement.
{"formula": "TiFeRuRh", "space_group": "F-43m", "property": "orbital make-up of the electronic states", "method": {"name": "r²SCAN, with Löwdin's projections of the states", "program": "our DFT code", "known_error": "In our tests on 61 crystals, our DFT code and VASP agreed within 0.05 eV on a centre and 1 point on a share nine times in ten, but another choice of orbitals often changes a share by 10 to 60% of itself, and typically moves a centre by 0.1 eV, or by 0.3 for an early metal's d and 0.7 for a metal's p."}, "notes": ["Our DFT code projects the states on free atoms' orbitals, made orthogonal by Löwdin's method, and our own script averages over energy, so counts and shares are approximate.", "A shell's centre is the mean energy of the middle 80% of its filled states, over all its element's atoms, and its marks are the means around their 10% and 90% points. Its count includes its share of the bonds, so a formally empty shell has one too.", "Energies are from the Fermi level, and states are counted down to −12 eV, or −17 for Ti 3d. A shell may have gaps between its marks, so its centre is a mean and needn't be a level. Weight in a distant band can pull a mark far out, and the centre too.", "Densities of states are of both spins, and are converged to about 5%, except beside narrow peaks and in dips. Those at the Fermi level are averaged over about 0.1 eV, so beside a steep edge they take in its tail.", "The rest of the states lies in shells that aren't named, such as most elements' outer s, or in no orbital, as between the atoms. Most metals' empty p shells aren't projected on, so their neighbours' counts and shares take in part of that weight.", "The remaining notes are on the crystal's structure and ground state.", "r²SCAN puts the magnetic metals Cr, Fe and Co too low in energy beside many of their compounds, so one that has been made can seem unstable, most of all where that element is among its competing phases.", "r²SCAN can give a metal moments that are too large, or that the real one lacks, and can choose the wrong order."], "caution": "The crystal's structure or ground state is in some doubt; see the notes after the results.", "structure": {"cell": {"a": 6.059}, "sites": [["Ti", "4a", 0, 0, 0], ["Fe", "4b", 0.5, 0.5, 0.5], ["Ru", "4c", 0.25, 0.25, 0.25], ["Rh", "4d", 0.75, 0.75, 0.75]], "relaxed_in": "r²SCAN", "starting_structure": "a calculated one from the Alexandria database"}, "values": {"filled_shells": {"Ti 3d": {"electrons_per_atom": 2.8, "centre_eV": -2.77, "lower_mark_eV": -5.1, "upper_mark_eV": -0.7}, "Fe 3d": {"electrons_per_atom": 6.4, "centre_eV": -4.06, "lower_mark_eV": -5.5, "upper_mark_eV": -1.6}, "Ru 4d": {"electrons_per_atom": 7.5, "centre_eV": -2.72, "lower_mark_eV": -5.0, "upper_mark_eV": -1.2}, "Rh 4d": {"electrons_per_atom": 8.3, "centre_eV": -3.42, "lower_mark_eV": -5.2, "upper_mark_eV": -1.6}}, "states_at_the_fermi_level_per_eV_per_atom": 0.24, "mean_states_per_eV_per_atom_in_ranges_from_the_fermi_level": {"−1.5 to 0 eV": 0.64, "−0.3 to 0 eV": 0.25, "0 to 0.3 eV": 0.38, "0 to 1.5 eV": 1.17}, "shares_at_the_fermi_level_percent": {"Ti 3d": 33, "Fe 3d": 26, "Ru 4d": 9, "Rh 4d": 9, "the rest": 22}, "states_at_the_fermi_level_per_eV_per_atom_of_its_element": {"Ti 3d": 0.32, "Fe 3d": 0.25, "Ru 4d": 0.092, "Rh 4d": 0.091}}, "ground_state": {"method": "r²SCAN", "program": "our DFT code", "energy_above_hull_meV_per_atom": 32, "magnetic_order": "ferromagnetic"}, "notes_on_the_results": {"notes": ["Within 1.5 eV of the Fermi level the density of states, per eV and atom and averaged over about 0.1 eV, is highest (1.96) at +0.65 eV. Within 1.5 eV of the Fermi level it is lowest (0.24) at −0.25 eV.", "The remaining notes are on the crystal's structure and ground state.", "The ground state leaves out spin–orbit coupling, which is strong on Ru, and can change or remove the moments, and with them the order and any gap."]}, "run_times": {"this_property": ["Our DFT code, r²SCAN single point with density of states (4 atoms, 10×10×10 k-mesh, 19×19×19 k-mesh for the density of states, spin-polarised): 59 s on 4 vCPUs (Intel Xeon)."]}}